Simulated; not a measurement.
{"formula": "TiTe2", "space_group": "R-3m", "property": "one free layer's structure and bands, and the energy to peel it off the crystal", "method": {"name": "r²SCAN+rVV10", "program": "dft", "known_error": "In our tests its exfoliation energies lay within the wide scatter of measurements for three crystals and 35% under the one measurement for a fourth, and of gapless layers only graphene has been compared, whose work function it put 0.3 eV too low."}, "notes": ["The layer's values leave out spin–orbit coupling.", "The shortest contact between the crystal's layers is Te–Te.", "The layer was relaxed with about 14 Å of vacuum between its images, keeping its symmetry, and wasn't tested for distortions or unstable vibrations. Its cell is converged to about 0.3% by its stress, with any steps made between relaxations in fixed cells.", "The space group and the ground state are the bulk crystal's, as are the sizes of the errors in the later notes, though their warnings about the method hold for the layer too."], "caution": "Some of these results are doubtful; see the notes after them.", "values": {"exfoliation_energy_meV_per_Å2": 19.8, "exfoliation_energy_meV_per_atom": 81, "exfoliation_energy_from_a_better_stacking_meV_per_Å2": 22.5, "layer_band_gap_eV": 0.0, "layer_states_at_fermi_level_per_eV_per_atom": 0.44, "layer_work_function_eV": 4.96, "layer_magnetic_order": "none", "layer_thickness_between_outermost_nuclei_Å": 3.42, "layer_strain_when_freed_percent": 0.0, "layer_spacing_in_the_crystal_Å": 6.9, "shortest_contact_between_layers_Å": 4.1}, "structure": {"free_layer": {"layer_group_in_its_standard_setting": "p-3m1", "cell": {"a": 3.766, "b": 3.766, "gamma": 120.0}, "columns": ["element", "x", "y", "height_Å"], "atoms": [["Ti", 0.0, 0.0, 0.0], ["Te", 0.6667, 0.3333, -1.711], ["Te", 0.3333, 0.6667, 1.711]], "relaxed_in": "r²SCAN+rVV10"}, "bulk_crystal": {"cell": {"a": 3.766, "c": 20.709}, "sites": [["Ti", "3a", 0, 0, 0], ["Te", "6c", 0, 0, 0.2507]], "relaxed_in": "r²SCAN+rVV10", "starting_structure": "a calculated one from the Alexandria database"}}, "ground_state": {"method": "r²SCAN+rVV10", "program": "dft", "energy_above_hull_meV_per_atom": 12, "magnetic_order": "none"}, "notes_on_the_results": {"notes": ["By an estimate from runs of rigid layers, the crystal would gain 2.8 meV/Å² by sliding its layers to another stacking.", "The remaining notes are on the crystal's structure and ground state.", "The crystal's relaxation began in space group C2/m with 3 atoms in the primitive cell, and ended within 0.03 Å of the higher symmetry of space group R-3m.", "The crystal lies 12 meV per atom above another structure of this formula, in space group P-3m1."]}, "run_times": {"this_property": ["r²SCAN+rVV10 single point, 5 runs (3 atoms, 2,250 k-points): 10 to 18 s each on 16 vCPUs (AMD EPYC), summing to 63 s.", "r²SCAN+rVV10 single point, 4 runs (3 atoms, 225 k-points, cell with vacuum): from 8 s to 19 s (spin-polarised) on 4 vCPUs (AMD EPYC), summing to 48 s.", "r²SCAN+rVV10 relaxation in a fixed cell, 2 runs (3 atoms, 225 k-points, cell with vacuum): 14 s (2 steps) and 16 s (4 steps) on 4 vCPUs (AMD EPYC).", "r²SCAN+rVV10 single point with band energies (3 atoms, 225 k-points, bands at 115 k-points, cell with vacuum): 26 s on 4 vCPUs (AMD EPYC).", "Together these used 24 vCPU-minutes."]}}